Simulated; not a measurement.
{"formula": "SnSe2", "space_group": "P-3m1", "property": "self-trapping of a carrier as a small polaron", "of": {"carrier": "electron"}, "method": {"name": "r²SCAN+rVV10 supercell at one k-point, searched from several distortions in PBEsol, with the carrier's self-interaction avoided by taking its energy from an orbital of the distorted, neutral cell and its forces from a run with a twentieth of it", "program": "VASP 6.6.1, with our DFT code for the permittivities", "known_error": "In 34 cases in oxides and halides, of which only three were free holes, it agreed with measurement on whether a carrier traps itself."}, "notes": ["A starting distortion around a single atom was calculated for Sn, and for no other element.", "The values leave out spin–orbit coupling."], "caution": "The crystal's structure or ground state is in some doubt; see the notes after the results.", "structure": {"cell": {"a": 3.825, "c": 6.232}, "sites": [["Sn", "1a", 0, 0, 0], ["Se", "2d", "1/3", "2/3", 0.2529]], "relaxed_in": "r²SCAN+rVV10", "starting_structure": "a measured one from the Crystallography Open Database"}, "values": {"trapping_energy_eV": 0.0}, "ground_state": {"method": "r²SCAN+rVV10", "program": "our DFT code", "energy_above_hull_meV_per_atom": 0, "magnetic_order": "none"}, "notes_on_the_results": {"notes": ["The supercell has 54 atoms, and its images lie 11.5 Å apart. In that cell, at one mean-value k-point, away from Γ, VASP relaxed two starting distortions with PBEsol, in which none bound the electron, and then the likeliest of them with r²SCAN+rVV10. In r²SCAN+rVV10, at that k-point, the undistorted cell's lowest empty orbital is 55% on Se and 45% on Sn, counting only what lies within spheres about the atoms, which would miss much of it if it is s-like.", "No self-trapped electron was found. From the likeliest starting structure it spread too far to count as localised in both functionals, even when the forces that it exerts on the atoms were artificially increased. So the trapping energy is given as 0. A large polaron, wider than the cell, isn't ruled out.", "The remaining notes are on the crystal's structure and ground state.", "At its size, the gap in r²SCAN+rVV10 is typically 20 to 40% too narrow, by our tests, and can be under half the real one."]}, "run_times": {"this_property": ["Our DFT code, r²SCAN single point, 2 runs (3 atoms): 4 s (144 k-points) and 5 s (576 k-points) on 4 vCPUs (AMD EPYC).", "Our DFT code, r²SCAN single point with band energies, 3 runs (3 atoms, 320 k-points): from 4 s (bands at 36 k-points) to 6 s (bands at 192 k-points) on 4 vCPUs (AMD EPYC), summing to 15 s.", "Our DFT code, r²SCAN DFPT Γ-point phonons, permittivity and Born charges with their ground state (3 atoms, 320 k-points, 320-point k-mesh for the density and further k-points of its own for the field's response): 48 s on 4 vCPUs (AMD EPYC).", "pydefect, finite-size charge corrections: 2 s on 4 vCPUs (AMD EPYC)."]}}